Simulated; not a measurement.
{"formula": "NiPt2Te6", "space_group": "C2/m", "property": "electric field gradients and quadrupole couplings", "method": {"name": "r²SCAN+rVV10", "program": "our DFT code", "known_error": "These runs use's own PAW data, which differ from the ground state's."}, "notes": ["The gradients are for atoms at rest. Vzz is the tensor's principal value of largest size. A coupling is the size of eQVzz/h, for the isotope's tabulated quadrupole moment Q (Stone, IAEA, INDC(NDS)-0833, 2021). A site's number counts its element's sites in the structure's order.", "Spin–orbit coupling is left out, which can move the gradients at and beside Pt and Te. In our tests it moved some heavy elements' by next to nothing, and Bi's in Bi₂Se₃ by over half.", "We haven't compared a gradient at Pt with measurement, so the known error doesn't cover it."], "caution": "Some of these results are doubtful; see the notes after them.", "values": {"sites": {"Ni": {"Vzz_1e21_V_per_m2": -1.31, "asymmetry": 0.61, "isotope": "61Ni", "quadrupole_coupling_size_MHz": 5.12, "highest_NQR_line_MHz": 2.72}, "Pt": {"Vzz_1e21_V_per_m2": 7.44, "asymmetry": 0.22, "Vzz_axis": "at 58° to its shortest bond (to Te)"}, "Te1": {"Vzz_1e21_V_per_m2": -5.67, "asymmetry": 0.4}, "Te2": {"Vzz_1e21_V_per_m2": -4.04, "asymmetry": 0.03}, "Te3": {"Vzz_1e21_V_per_m2": -7.79, "asymmetry": 0.16}}}, "structure": {"cell": {"a": 11.97, "b": 3.912, "c": 10.789, "beta": 112.31}, "sites": [["Ni", "2a", 0, 0, 0], ["Pt", "4i", 0.3364, 0, 0.6692], ["Te", "4i", 0.0001, 0, 0.7604], ["Te", "4i", 0.3285, 0, 0.4168], ["Te", "4i", 0.3484, 0, 0.9218]], "relaxed_in": "r²SCAN+rVV10", "starting_structure": "a calculated one from the Alexandria database"}, "ground_state": {"method": "r²SCAN+rVV10", "program": "our DFT code", "energy_above_hull_meV_per_atom": 35, "magnetic_order": "none"}, "notes_on_the_results": {"notes": ["By Löwdin's projections in our DFT code, Pt's d orbitals hold 8.89 electrons, and dxy + dx²−y² − (dxz + dyz)/2 − dz² is −0.02, with z along the axis of Vzz. These counts move charge from anions to cations, so they compare only between sites with like neighbours, and to about 0.03 electron. A positive imbalance makes Vzz more positive, but uneven p orbitals, which aren't counted, often outweigh it.", "The gradient at Pt is what is left of large parts that cancel.", "The gradient at Ni is less sure than the known error says. In our repeats of gradients over 0.3 × 10²¹ V/m² that passed our other checks, our DFT code's and VASP's sizes differed by over a quarter at 17 of 48 sites of Ni, against 4% of the sites of most other elements.", "At Ni, Te1, Te2 and Te3, a coarser mesh of k-points may change the gradient by up to a quarter, or by 0.04 × 10²¹ V/m² where it is small.", "The remaining notes are on the crystal's structure and ground state.", "Spin–orbit coupling takes the ground state's density of states at the Fermi level from 0.32 to 0.39 per eV per atom."]}, "run_times": {"this_property": ["Our DFT code, r²SCAN+rVV10 single point with electric field gradients (9 atoms, 1,800 k-points): 32 s on 16 vCPUs (Intel Xeon).", "Our DFT code, r²SCAN+rVV10 single point with electric field gradients on a coarser k-mesh as a check (9 atoms, 960 k-points): 34 s on 16 vCPUs (Intel Xeon).", "Our DFT code, r²SCAN+rVV10 single point (9 atoms, 432 k-points): 24 s on 16 vCPUs (AMD EPYC).", "Together these used 24 vCPU-minutes."]}}